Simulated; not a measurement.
{"formula": "Pd6Ge2S", "space_group": "P-62m", "property": "plasma frequency and Fermi velocity", "method": {"name": "r²SCAN", "program": "The DFT code and BoltzTraP2 26.3.1", "known_error": "In our tests on 28 metals, its plasma frequencies missed the measured ones by 13% in the median and were mostly too high, most of all in the magnets Fe and FeSn, at 1.7 and 2.6 times the measured."}, "notes": ["BoltzTraP2 interpolated the bands from 360 irreducible k-points. The sums over the Fermi surface are at 300 K, without spin–orbit coupling. The plasma frequency is Drude's, unscreened. All electrons are taken to have one mean free path λ, which isn't calculated. Correlations that make electrons heavier are left out."], "structure": {"cell": {"a": 6.857, "c": 3.309}, "sites": [["Pd", "3f", 0.2833, 0, 0], ["Pd", "3g", 0.6163, 0, 0.5], ["Ge", "2c", "1/3", "2/3", 0], ["S", "1b", 0, 0, 0.5]], "relaxed_in": "r²SCAN", "starting_structure": "a calculated one from the Alexandria database"}, "values": {"plasma_frequency_eV": 3.88, "rms_fermi_velocity_1e5_m_per_s": 5.14, "resistivity_times_mean_free_path_1e-16_ohm_m2": 17.7, "lowest_plasma_frequency_eV": 3.83, "highest_plasma_frequency_eV": 3.97, "resistivity_times_mean_free_path_along_best_axis_1e-16_ohm_m2": 15.9, "resistivity_times_mean_free_path_along_worst_axis_1e-16_ohm_m2": 18.8}, "ground_state": {"method": "r²SCAN", "program": "dft", "energy_above_hull_meV_per_atom": 95, "magnetic_order": "none"}, "notes_on_the_results": {"notes": ["The plasma frequency is 3.83 eV in the ab plane and 3.97 along c, with a root mean square of 3.88. On their own k-mesh, these sums have 0.33 states per eV and atom at the Fermi level.", "The resistivity times λ is 18.8 × 10⁻¹⁶ Ω m² in the ab plane and 15.9 along c, with a harmonic mean of 17.7."]}, "run_times": {"this_property": ["r²SCAN single point with band energies, 2 runs (9 atoms, 432 k-points): 14 s (bands at 64 k-points) and 22 s (bands at 154 k-points) on 4 vCPUs (AMD EPYC).", "r²SCAN single point with band energies, 3 runs (9 atoms, 432 k-points): from 10 s (bands at 320 k-points) to 24 s (bands at 360 k-points) on 16 vCPUs, summing to 57 s.", "BoltzTraP2, band interpolation and Boltzmann transport, 3 runs (9 atoms, 5 bands): from 4 s (64 irreducible k-points) to 5 s (360 irreducible k-points) on 4 vCPUs (Intel Xeon), summing to 14 s.", "Together these used 19 vCPU-minutes."]}}